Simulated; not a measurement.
{"conductor": "W (bcc)", "grain_boundary": "asymmetric 50.1° boundary (2 -3 0)/(-2 8 -7) (Σ39)", "series": ["Asymmetric high-angle grain boundaries in W (bcc)", "The asymmetric 50.1° boundary (2 -3 0)/(-2 8 -7) (Σ39) in cubic conductors"], "method_of_the_energies": "Plane-wave PAW DFT in our DFT code, at 0 K, without vibrations or spin–orbit coupling. The periodic cell has 225 atoms, and two boundaries about 17 Å apart, which an inversion makes alike. r²SCAN relaxed its atoms (to 0.015 eV/Å, on a coarser mesh, and without the program's test for saddles) and its third vector. The energies are single points on a mesh of 18 k-points in the whole zone, in a single layer along the normal, with a Gaussian smearing of 0.15 eV extrapolated to none, and with the search for lower electronic states on. Those in PBEsol and RPBE are on r²SCAN's structures, scaled evenly to each method's own bulk volume. The plane waves fade out smoothly around 450 eV in r²SCAN, 450 eV in PBEsol and 450 eV in RPBE. The boundary's energy is the excess over the perfect crystal, on the same k-points in the plane, so that much of their error cancels.", "method_of_the_resistance": "Landauer transmission at zero bias between two semi-infinite perfect crystals, from plane-wave PAW DFT in our DFT code, in r²SCAN, PBEsol, LAK (the meta-GGA of Lebeda, Aschebrock and Kümmel) and PBEsol+SOC (with spin–orbit coupling), all on one structure. The junction's potential comes from a slab of 317 atoms, with about 15 Å or more of each crystal, k-points that span 38 Å or more, a Gaussian smearing of 0.1 eV and no search for lower electronic states. Each crystal's potential comes from a bulk run of its own. The plane waves fade out smoothly around 330 eV in r²SCAN, 330 eV in PBEsol, 570 eV in LAK and 330 eV in PBEsol+SOC. The conductance per area, G, is averaged over the electrons' energies at 300 K, with the atoms at rest, and is summed over 42 inequivalent k-points in r²SCAN, on a fixed mesh of 10×8. With G₁ and G₂ the perfect crystals' ballistic conductances, the specific resistance is 1/G − (1/G₁ + 1/G₂)/2, a formula that takes the arriving electrons' directions to be randomised. 1 fΩ m² is 10⁻¹⁵ Ω m². The junction is one boundary of the periodic cell, cut midway to the next on each side, and not relaxed again. The program's second, refined self-consistent run was left out.", "structure_found_by": "Learned potentials only proposed the structures. 2 independent searches, and one more from their best, made 2,981 trials on the learned NEP89 and PET-MAD-XS, many with annealing, that varied the grains' slide and the boundary's number of atoms. The learned PET-MAD ranked the best. r²SCAN relaxed 5 candidates, and this is the lowest that ended soundly, as the relaxation's mesh ranked them. No larger repeat was tried, and the search kept the boundary to a layer about 10 Å thick.", "tests": "These tests began from our usual meshes, which have a single layer of k-points along the normal. We tested one randomly drawn high-angle boundary in each of nine conductors, in r²SCAN. Grains about 1.7 times as thick changed the energy by at most 3%. Outside MoSi2, they changed the resistance by 4% in Cu and by under 2% in the rest. In six, 18 Å of each crystal in place of 11, and a finer sum over k-points, each changed the resistance by under 1%. MoSi2's changed by 7% with a longer slab and by 2% with a finer sum. Searches twice as long, from other seeds, changed the energy by at most 1.9% for eight boundaries in elemental metals and eight in compounds, but two of their resistances by 5 and 9%. For one boundary each in CoAl, RhAl, IrAl, NiSi and NiSi2, 22 Å of each crystal in place of 15 changed the resistance by at most 0.4%, though a crystal's potential had strayed by up to 0.5 eV. On 15 ordered grain boundaries in 11 conductors, 25 Å of each crystal in the slab changed the resistance by at most 0.5%. As a second code, SIESTA with TBtrans repeated 21 of our smaller general boundaries and faults in PBEsol, on the same structures and by the same formula. Of those, 9 had guests, and all were drawn at random. Our DFT code's whole resistance differed from SIESTA's by a median 0.9%, and by at most 19%.", "lab_check": "This method missed its lab check. As a share of what measured polycrystals show for each boundary crossed, which is itself uncertain by up to twofold, the median resistance of three to five clean general boundaries was about 110% in Al, 30% in Cu and 30% in Ni. Against less certain measurements it was about 110% in Ag, 50% in Au and 90% in Mo. In Zn the search gave too few boundaries to compare. Earlier studies by this method missed too, as real boundaries in bulk metals resisted more than the calculated ones. These energies haven't been compared with measurements.", "geometry": {"chosen": "At random, from the boundaries with unlike planes on the two sides that fit a small periodic cell, are turned by over 15° and lie over 10° from a symmetric one, leaving out those near Σ3 to Σ11. It stands for a general boundary, but isn't a draw from a real film's.", "lower grain": {"plane": "(2 -3 0)", "along_x": "[0 0 -1]"}, "upper grain": {"plane": "(-2 8 -7)", "along_x": "[-1 -2 -2]"}, "disorientation_deg": 50.1, "that_smallest_equivalent_rotation's_axis_from_the_boundary's_normal_deg": 90, "sigma": 39, "largest_strain_of_either_grain_in_the_plane_percent": 0.0, "r²SCAN_lattice_constants_A": [3.169, 3.169, 3.169]}, "energy_J_m2": {"r²SCAN": 2.84, "PBEsol": 2.71, "RPBE": 2.52}, "resistance": {"r²SCAN": {"specific_resistance_fOhm_m2": 1.67, "conductance_per_fOhm_m2": 0.3471, "perfect_crystal's_ballistic_conductance_per_fOhm_m2": {"lower grain": 0.833, "upper grain": 0.819}, "percent_of_channels_reflected": {"lower grain": 58.3, "upper grain": 57.6}, "percent_that_must_reflect_for_want_of_a_channel_at_the_same_wavevector_of_this_cell": {"lower grain": 10.0, "upper grain": 8.0}, "change_in_the_resistance_on_every_other_k_point_percent": -0.7}, "PBEsol": {"specific_resistance_fOhm_m2": 1.52, "conductance_per_fOhm_m2": 0.3812, "perfect_crystal's_ballistic_conductance_per_fOhm_m2": {"lower grain": 0.902, "upper grain": 0.91}, "percent_of_channels_reflected": {"lower grain": 57.7, "upper grain": 58.1}, "percent_that_must_reflect_for_want_of_a_channel_at_the_same_wavevector_of_this_cell": {"lower grain": 8.0, "upper grain": 9.0}, "change_in_the_resistance_on_every_other_k_point_percent": -0.7}, "LAK": {"specific_resistance_fOhm_m2": 1.97, "conductance_per_fOhm_m2": 0.2974, "perfect_crystal's_ballistic_conductance_per_fOhm_m2": {"lower grain": 0.725, "upper grain": 0.715}, "percent_of_channels_reflected": {"lower grain": 59.0, "upper grain": 58.4}, "percent_that_must_reflect_for_want_of_a_channel_at_the_same_wavevector_of_this_cell": {"lower grain": 10.0, "upper grain": 9.0}, "change_in_the_resistance_on_every_other_k_point_percent": 0.2}, "PBEsol+SOC": {"specific_resistance_fOhm_m2": 1.78, "conductance_per_fOhm_m2": 0.3238, "perfect_crystal's_ballistic_conductance_per_fOhm_m2": {"lower grain": 0.77, "upper grain": 0.764}, "percent_of_channels_reflected": {"lower grain": 57.9, "upper grain": 57.6}, "percent_that_must_reflect_for_want_of_a_channel_at_the_same_wavevector_of_this_cell": {"lower grain": 8.0, "upper grain": 7.0}, "change_in_the_resistance_on_every_other_k_point_percent": 2.8}}, "its_range_across_methods_as_percent_of_their_mean": 26.2, "resistivity_that_one_such_boundary_across_a_line_every_10_nm_would_add_uOhm_cm": {"r²SCAN": 16.7, "PBEsol": 15.2, "LAK": 19.7, "PBEsol+SOC": 17.8}, "resistance_over_that_of_a_wall_that_scatters_every_electron_at_random": {"r²SCAN": 1.4, "PBEsol": 1.4, "LAK": 1.4, "PBEsol+SOC": 1.4}, "copper_by_the_same_methods": {"of": "the same boundary", "specific_resistance_fOhm_m2": {"r²SCAN": 0.241, "PBEsol": 0.239, "LAK": 0.248}, "this_one's_over_that": {"r²SCAN": 6.9, "PBEsol": 6.4, "LAK": 7.9}}, "another_form_of_this_boundary": {"about": "In r²SCAN, the next form, as the relaxation's mesh ranked them.", "energy_J_m2": 2.91, "specific_resistance_fOhm_m2": 1.61}, "the_boundary": {"about": "In r²SCAN, against the perfect crystal with as many atoms. An atom is disturbed if its dozen or so nearest neighbours lie, as a root mean square, over 0.27 Å from their places on either side.", "repeat's_area_A2": 108.6, "excess_volume_A3_per_A2": 0.31, "disturbed_atoms_per_nm2": 32.2, "thickness_of_their_layer_A": 5.3, "change_in_pairs_within_3.83_A_per_nm2": {"W–W": -10.1}, "shortest_distances_A": {"W–W": {"here": 2.43, "in_the_bulk": 2.74}}, "roomiest_hole's_distance_to_its_atoms_A": {"here": 2.25, "in_the_bulk": 1.77}}, "structure": {"repeat_in_the_plane_A": [[9.507, 0.0, 0.0], [-3.169, 11.4259, 0.0]], "lower_crystal": {"fills_the_heights_below_A": 0.0, "vectors_A": [[-3.169, 0.0, 0.0], [0.0, -11.4259, 0.0], [1.5845, -2.1973, 0.4395]], "atoms_A": [["W", 2.377, 6.812, -0.22]]}, "atoms_between_A": [["W", 3.96, 4.613, 0.221], ["W", 0.79, 4.611, 0.221], ["W", 7.129, 4.61, 0.225], ["W", 8.713, 2.407, 0.645], ["W", 2.372, 2.412, 0.645], ["W", 5.546, 2.409, 0.649], ["W", 3.963, 0.222, 1.103], ["W", 0.794, 0.225, 1.104], ["W", 7.137, 0.218, 1.109], ["W", -0.778, 9.46, 1.543], ["W", 2.391, 9.457, 1.551], ["W", 5.557, 9.449, 1.553], ["W", 0.805, 7.253, 1.963], ["W", 7.127, 7.251, 1.972], ["W", 3.958, 7.251, 1.986], ["W", 2.363, 5.066, 2.409], ["W", 5.532, 5.058, 2.409], ["W", -0.806, 5.058, 2.411], ["W", 3.945, 2.849, 2.818], ["W", 0.771, 2.846, 2.839], ["W", 7.129, 2.846, 2.843], ["W", 5.575, 0.666, 3.306], ["W", 2.392, 0.667, 3.32], ["W", 8.741, 0.658, 3.326], ["W", -2.341, 9.926, 3.732], ["W", 0.835, 9.905, 3.737], ["W", 3.998, 9.893, 3.753], ["W", -0.754, 7.681, 4.114], ["W", 5.512, 7.657, 4.173], ["W", 2.394, 7.692, 4.195], ["W", 0.735, 5.495, 4.603], ["W", 3.897, 5.479, 4.637], ["W", 7.077, 5.479, 4.643], ["W", 5.465, 3.293, 4.931], ["W", 2.285, 3.308, 4.937], ["W", -0.846, 3.283, 4.995], ["W", 4.075, 1.13, 5.53], ["W", 7.269, 1.072, 5.633], ["W", 0.891, 1.09, 5.706], ["W", 5.693, 10.31, 5.929], ["W", 2.526, 10.395, 5.935], ["W", -0.633, 10.427, 5.965], ["W", 7.232, 8.107, 6.1], ["W", 0.832, 8.078, 6.272], ["W", 3.931, 8.06, 6.418], ["W", 2.19, 5.854, 6.931], ["W", -1.004, 5.948, 6.98], ["W", 6.852, 3.487, 7.025], ["W", 5.316, 5.728, 7.05], ["W", 3.617, 3.433, 7.062], ["W", 0.494, 3.788, 7.147], ["W", 5.992, 8.213, 8.193], ["W", -0.78, 8.852, 8.225], ["W", 4.466, 10.448, 8.272], ["W", 1.862, 9.567, 8.286], ["W", -2.325, 11.095, 8.348], ["W", 3.515, 0.428, 8.381], ["W", 6.153, 1.206, 8.52], ["W", 8.849, 1.85, 8.768], ["W", 2.022, 2.531, 9.04], ["W", 4.801, 3.412, 9.279], ["W", 7.434, 4.186, 9.368], ["W", 0.523, 4.884, 9.492], ["W", 3.138, 5.558, 9.504], ["W", 5.711, 6.268, 9.86], ["W", -1.191, 6.989, 9.973], ["W", 1.457, 7.687, 10.016], ["W", 4.039, 8.489, 10.213], ["W", 6.711, 9.269, 10.449], ["W", -0.151, 9.971, 10.53], ["W", 2.484, 10.722, 10.605], ["W", 8.299, 0.032, 10.738], ["W", 1.463, 0.719, 10.893], ["W", 4.118, 1.447, 11.043], ["W", 6.768, 2.182, 11.194], ["W", -0.091, 2.912, 11.339], ["W", 2.563, 3.657, 11.495], ["W", 5.208, 4.387, 11.701], ["W", 7.847, 5.11, 11.849], ["W", 0.976, 5.845, 11.954], ["W", 3.589, 6.586, 12.094], ["W", 6.228, 7.321, 12.292], ["W", -0.634, 8.052, 12.41], ["W", 1.987, 8.787, 12.531], ["W", 4.612, 9.532, 12.681], ["W", -2.235, 10.266, 12.843], ["W", 0.411, 10.992, 12.971], ["W", 6.222, 0.291, 13.106], ["W", 8.871, 1.02, 13.254], ["W", 2.007, 1.755, 13.4], ["W", 4.651, 2.482, 13.555], ["W", 7.301, 3.208, 13.708], ["W", 0.438, 3.943, 13.855], ["W", 3.072, 4.683, 14.0], ["W", 5.706, 5.414, 14.167], ["W", -1.155, 6.144, 14.309], ["W", 1.481, 6.881, 14.441], ["W", 4.111, 7.618, 14.588], ["W", 6.756, 8.355, 14.743], ["W", -0.108, 9.085, 14.885], ["W", 2.528, 9.816, 15.027], ["W", 5.169, 10.55, 15.174], ["W", -1.695, 11.283, 15.322], ["W", 4.117, 0.587, 15.462], ["W", 6.759, 1.316, 15.607], ["W", -0.105, 2.045, 15.756], ["W", 2.54, 2.777, 15.903], ["W", 5.181, 3.511, 16.054], ["W", 7.822, 4.241, 16.2], ["W", 0.956, 4.973, 16.344], ["W", 3.592, 5.709, 16.492], ["W", 6.231, 6.443, 16.644], ["W", -0.635, 7.175, 16.786]], "upper_crystal": {"fills_the_heights_above_A": 16.859, "vectors_A": [[-9.507, 0.0, 0.0], [3.169, -11.4259, 0.0], [2.6408, 0.7324, 0.1465]], "atoms_A": [["W", -0.635, 7.175, 16.786]]}}, "run_times": ["r²SCAN relaxation of the bulk, in our DFT code (1 atoms): 6 s on 16 vCPUs (AMD EPYC).", "search for the boundary's low forms, on the learned potentials NEP89, PET-MAD-XS and PET-MAD, 3 runs: 1,875 to 1,919 s each on 32 vCPUs (AMD EPYC, Intel Xeon).", "r²SCAN relaxation of a form of the boundary, in our DFT code, 5 runs (203 to 229 atoms): 17 to 32 s each on one H100.", "r²SCAN single points of the grains' perfect crystals, in our DFT code, 2 runs (1 atoms): 9 to 15 s each on one H100.", "r²SCAN single point of the bicrystal, in our DFT code, 2 runs (203 to 225 atoms): 63 to 101 s each on one H100.", "PBEsol relaxation of the bulk, in our DFT code (1 atoms): 9 s on one H200.", "PBEsol single point of the bicrystal, in our DFT code (225 atoms): 71 s on one H100.", "PBEsol single points of the grains' perfect crystals, in our DFT code (1 atoms): 11 s on one H100.", "RPBE relaxation of the bulk, in our DFT code (1 atoms): 7 s on one H200.", "RPBE single point of the bicrystal, in our DFT code (225 atoms): 42 s on one H100.", "RPBE single points of the grains' perfect crystals, in our DFT code (1 atoms): 16 s on one H100.", "r²SCAN transmission in our DFT code, 2 runs (306 to 317 atoms): 159 to 180 s each on one H100.", "PBEsol transmission in our DFT code (317 atoms): 167 s on one H100.", "LAK transmission in our DFT code (317 atoms): 266 s on one H100.", "PBEsol+SOC transmission in our DFT code (317 atoms): 1,277 s on one H100."]}